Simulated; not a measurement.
{"fragment": "Ir(CH2CHCH2)2(CH2CHCH)", "formula": "IrC9H14", "face": "IrSi(011)", "about": "Part of a network of reactions for the thermal atomic layer deposition of IrSi on itself. The slab was cut from the crystal at rev-vdW-DF2's lattice (a = 5.556, b = 3.295, c = 6.265 Å), and is 7.4 Å thick, with its lowest 50% of atoms held and Si outermost. In rev-vdW-DF2 it had the lowest surface energy, by only 1 to 3%, of 38 endings of 9 low-index faces that aren't polar, each in its smallest cell, at chemical potentials midway between those of the film's equilibria with its two neighbouring solids. In rev-vdW-DF2's tests of this slab with Cl, CO and an adatom, a finer k-mesh than the energies' moved an energy of adsorption by up to 0.03 eV (1.6%), and more held layers by 0.07 eV (4.1%), where the percentages are of those energies' mean size.", "method": "Plane-wave PAW DFT. rev-vdW-DF2 made the structures and vibrations, from starts that learned potentials proposed, and r²SCAN+rVV10, optB88-vdW and RPBE are single points on those structures. optB88-vdW is close kin to rev-vdW-DF2, so their agreement shows little, and RPBE has no dispersion, so it binds large fragments too weakly. A star marks what is adsorbed. Each fragment is alone in its cell on a clean face, where a film that grows is crowded and rough. Energies are electronic, with no zero-point energy unless they say so. The slab is Ir48Si48, with its lowest 48 atoms held, in a cell of 1.57 nm² by 25 Å, with a dipole correction. Its k-mesh is 2×2 shifted for structures and 2×2 shifted for energies, which are extrapolated from a Gaussian smearing of 0.2 eV. Each energy had a search for lower electronic states. rev-vdW-DF2's also tested for a magnet, and the other methods have spin only where it found one. Free molecules and solids were relaxed in rev-vdW-DF2 too, in cells and meshes of their own, and each method has one cutoff for them and the slab. Atoms count as bonded within 1.22 times the sum of their covalent radii plus 0.1 Å, and hollows of different stacking aren't told apart. Wavenumbers are with the slab held still, so by the reduced mass the stretch of a bond to one of its atoms is too low, by up to about half where that atom is much the lighter.", "search": "The learned potential PET-MAD relaxed 112 starts, which were made by docking it at random sites. It then tried 96 changes to the lowest. Another learned potential relaxed 144 more starts. DFT relaxed 4 of the proposed structures. Its state came from none of those searches' starts, but from a second search or a saddle's descent.", "known_errors": ["Against 9 binding energies of H, O and small molecules on Ru, Rh and Ir, derived from measurements, the mean absolute error was 0.33 eV (29% of the mean size) in rev-vdW-DF2, 0.49 (43%) in r²SCAN+rVV10, 0.33 (29%) in optB88-vdW and 0.29 (25%) in RPBE. In rev-vdW-DF2, all of them were too strong. RPBE's error is mostly that of NH₃ and two alkanes, which it binds too weakly or not at all. In rev-vdW-DF2, 7 differences between them of over 0.2 eV (0.61 on average) were 25% off, and 100% had the right sign. So rev-vdW-DF2 missed our pass mark (0.2 eV and 25%, with differences under 50% off and 85% right in sign). Trends between faces are barely tested. No measured case had a halogen, a precursor or a large ligand, or was on Mo or a compound.", "In all 26 whole reactions that were checked against tabulated enthalpies (of metal halides, carbonyls and RuO₄), all four methods put the way from the gaseous precursor to the film too far uphill, by a mean 1.6 to 1.9 eV a molecule (47% to 57% of the mean size). Their spread doesn't show this error, and how it's shared among the steps is unknown.", "A random 75 early fragments were searched again, about three times as hard and from another seed. In rev-vdW-DF2 that found a state over 0.1 eV lower (3% of a mean formation energy) in 6 of them, by at most 0.8 eV. The larger ones among them had had about 50 to 65 starts on PET-MAD, where later ones have 112."], "first_starts_that_became_something_else_on_PET-MAD": {"Ir(CH2CHCH2)(CH2CHCH)* + CH2CHCH2*": 7, "Ir(CH2CHCH2CH2CHCH)(CH2CHCH2)*": 1, "Ir(CH2CHCH2CHCHCH2)(CH2CHCH2)*": 1, "Ir(CH2CHCH2)(CH2CCH2)(CH2CHCH)* + H*": 1}, "formation_energy_eV": {"reaction": "Ir(solid) + 9 CH4(g) → Ir(CH2CHCH2)2(CH2CHCH)* + 11 H2(g)", "rev-vdW-DF2": 7.84, "r²SCAN+rVV10": 8.33, "optB88-vdW": 7.87, "RPBE": 10.9, "range": "3.06 eV, 35% of their mean size (0.49 eV without RPBE)", "signs": "agree"}, "in_rev-vdW-DF2": {"bonded": "Ir to 4 Ir and 2 Si; C to 1 Si (×4); C to 1 Ir", "bonds_to_the_slab_Å": {"Ir1–Si(s)": [2.33, 2.56], "Ir1–Ir(s)": [2.77, 2.78, 2.94, 2.96], "C2–Si(s)": [1.89], "C5–Ir(s)": [2.27], "C10–Si(s)": [1.97], "C18–Si(s)": [2.02], "C22–Si(s)": [1.98]}, "own_bonds_Å": {"C2–C5": 1.52, "Ir1–C7": 2.14, "C5–C7": 1.48, "C10–C13": 1.45, "Ir1–C15": 2.34, "C13–C15": 1.39, "Ir1–C18": 2.19, "C18–C20": 1.38, "C20–C22": 1.48}, "bader_charge_e": -2.31, "bader_charges_e": {"Ir1": -0.11, "C2": -0.64, "C5": -0.06, "C7": -0.1, "C10": -0.54, "C13": -0.0, "C15": -0.1, "C18": -0.54, "C20": -0.01, "C22": -0.55}, "work_function_eV": {"clean": 4.95, "with_it": 4.2}, "d_band_centre_of_the_bonded_atoms_when_clean_eV": -2.11, "largest_move_of_a_slab_atom_Å": 0.39, "poses_and_their_eV_above_it_on_the_structures_mesh": [["Ir to 4 Ir and 2 Si; C to 1 Si (×4); C to 1 Ir", 0.0], ["Ir to 2 Ir and 1 Si; C to 1 Si (×2); C to 1 Ir; C to 1 Ir and 1 Si", 0.09], ["Ir to 2 Ir; C to 1 Si (×4); C to 1 Ir", 0.61], ["Ir to 2 Ir; C to 1 Si (×3); C to 1 Ir and 1 Si", 0.62]], "structure_Å": "Ir1 0.00 0.00 0.94; C2 3.76 1.81 1.90; H3 4.46 1.59 2.72; H4 3.39 2.84 2.00; C5 2.63 0.81 1.79; H6 2.96 -0.17 2.17; C7 1.26 1.14 2.24; H8 1.07 0.83 3.29; H9 1.03 2.21 2.13; C10 0.51 -3.95 2.09; H11 1.55 -3.90 2.44; H12 -0.01 -4.84 2.49; C13 -0.25 -2.74 2.34; H14 -1.34 -2.83 2.23; C15 0.26 -1.50 2.72; H16 -0.39 -0.89 3.35; H17 1.32 -1.46 2.98; C18 -1.69 0.75 2.11; H19 -1.43 1.66 2.68; C20 -2.89 0.18 2.51; H21 -3.44 0.78 3.25; C22 -3.61 -1.04 2.08; H23 -4.54 -1.16 2.66; H24 -3.00 -1.95 2.22; Si(s) 0.17 0.09 -1.61; Ir(s) 0.86 -2.12 -0.95; Ir(s) 0.33 2.36 -0.78; Ir(s) 2.37 0.41 -0.44; Ir(s) -1.80 -1.17 -0.83; Si(s) -1.82 1.22 0.14; Si(s) 4.49 1.67 0.15; Si(s) 0.60 -4.32 0.16; Si(s) -4.02 -1.27 0.17"}, "run_times": ["a search for a fragment's poses with the learned potential PET-MAD (120 atoms): 1,538 s on 16 vCPUs (Intel Xeon).", "relaxations with a learned potential, and not DFT (120 atoms): 31 s on one shared H100.", "rev-vdW-DF2 relaxation of a slab, 5 runs (96 to 120 atoms): 55 to 523 s each on 16 vCPUs (AMD EPYC, Intel Xeon).", "rev-vdW-DF2 single point on a slab, with a search for lower electronic states, 4 runs (96 to 120 atoms): 29 to 1,296 s each on 16 vCPUs (AMD EPYC, Intel Xeon).", "r²SCAN+rVV10 single point on a slab, with a search for lower electronic states, 2 runs (96 to 120 atoms): 116 to 308 s each on 16 vCPUs (AMD EPYC, Intel Xeon).", "optB88-vdW single point on a slab, with a search for lower electronic states, 2 runs (96 to 120 atoms): 31 to 45 s each on 16 vCPUs (AMD EPYC).", "RPBE single point on a slab, with a search for lower electronic states, 2 runs (96 to 120 atoms): 21 to 30 s each on 16 vCPUs (AMD EPYC).", "rev-vdW-DF2 force constants of an adsorbate by finite differences in the DFT code, 4 runs (120 atoms): 859 to 1,088 s each on 16 vCPUs (AMD EPYC, Intel Xeon)."]}